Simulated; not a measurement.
{"material": "amorphous SiO₂/largely crystalline HfO₂ with an oxide layer of 50% Gd and 50% Yb", "family": "dipole layers between amorphous silica and largely crystalline hafnia", "design": {"dopant": "Gd", "codopant": "Yb", "share": 50}, "added_cations_1e14_per_cm2": {"Gd": 3.63, "Yb": 3.63}, "method": "Learned potentials made this structure. NEP89 quenched the two films, and PET-MAD relaxed them, and then, with every mass set to 25 u, melted the middle of the stack at 5000 K, held it at 3200 K for 4.5 ps, cooled it to 1400 K in 9 ps and then to 100 K, and relaxed it. r²SCAN in VASP at 420 eV (PAW, Γ point, dipole correction) then relaxed it for up to 12 steps, towards 0.12 eV/Å. Atoms tagged 0 stayed where the potentials put them, and those tagged 2 moved as one body. A threshold shift is the vacuum step of a blank, which is the same stack with a layer of HfO₂, less this stack's. The learned potential is poor for open 4f shells, so it melted Y in place of Gd, and only the DFT relaxation tells the two apart. There Gd is trivalent, with its 4f electrons held in the core, so their levels are left out of the gap. The learned potential is poor for open 4f shells, so it melted Lu in place of Yb, and only the DFT relaxation tells the two apart. There Yb is trivalent, with its 4f electrons held in the core, so their levels are left out of the gap. Our DFT code has no PAW file of Eu, Gd or Yb with 4f in the core, so VASP calculated these cells. The undoped ones are our DFT code's.", "check_against_measurements": "This method missed its check: for six elements, differences between mean shifts were 0.32 V off, where 0.25 was allowed and predicting no change gives 0.44. That supports a large change's direction, and not its size. The other quantities are unchecked. Measured with Gd alone, in other stacks: about −0.35 V from a cap of unknown dose, though +0.11 V without the gate's silicon overlayer (Caraveo-Frescas et al., Applied Physics Letters, 2012). No measured shift was compared for Yb.", "limits": "There is no silicon channel, gate metal or fixed charge, and the layer was put at the interface by hand. The potentials have no explicit long-range electrostatics. PET-MAD's energies favour large dipoles more than r²SCAN's do, so it probably exaggerates differences between layers. The slab's free faces can set its gap. The melt's height is fixed by an assumed volume for each oxide, which the added thickness mostly repeats.", "note": "This is one small glass. Its step scatters from glass to glass by 0.6 to 1.2 V, depending on the layer, so only the mean of many is a prediction. A state's shares are of its weight inside VASP's PAW spheres, and another division would give other shares.", "zero_of_the_shifts": "The blank only adds HfO₂ to HfO₂, which should shift nothing, yet its vacuum step lies 0.26 ± 0.05 V from that of the stack with no layer, for an unknown cause. So the zero of these shifts is unsure by about that much, and those from the blank were mostly more negative than the measured ones.", "threshold_shift_of_all_cells_V": {"mean": -0.424, "standard_error": 0.083, "cells": 128, "mean_from_the_stack_with_no_layer": -0.159}, "r2SCAN": {"vacuum_step_hafnia_less_silica_eV": -1.226, "slab_gap_eV": 4.24, "highest_filled_state_shares": {"Si": 0.01, "O": 0.94, "Hf": 0.0, "Yb": 0.01, "Gd": 0.04}, "lowest_empty_state_shares": {"Si": 0.0, "O": 0.16, "Hf": 0.78, "Yb": 0.0, "Gd": 0.06}, "threshold_shift_V": -0.17, "largest_force_left_eV_per_angstrom": 0.237, "dopants": {"Gd": {"effective_coordination_number": 4.68, "oxygen_bond_angstrom": 2.249, "share_of_its_oxygens_on_Si": 0.57, "share_of_its_oxygens_on_Hf": 0.43}, "Yb": {"effective_coordination_number": 5.11, "oxygen_bond_angstrom": 2.193, "share_of_its_oxygens_on_Si": 0.45, "share_of_its_oxygens_on_Hf": 0.55}}, "Si_O_Si_bridges": 38, "oxygens_on_one_Si": 20, "O_O_bonds": 0}, "structure_from_the_learned_potentials": {"cell_angstrom": [10.5, 10.5, 29.0], "elements": "Si O O Si O O O O O O O O O O Si O O O O Si O Si O Si O O O Si O O Si O Si Si O O O O O Si O O Si Si Si Si Si O O O O O O Si Si O O O Si Si Si Si O O O O O O Si Si O O O O Hf O O Hf Hf O O Hf O O O O O Hf Hf O O Hf Hf O O Hf O O O O O Hf O O O Hf Hf Hf O O Hf O O O Hf O O O O O O O O Hf O Hf Hf Hf Hf O O O O O O O O Hf Hf Hf Hf O O O Yb O Gd O Gd O O O O Yb O O O O Yb O Yb O Gd Gd", "tags": "10011111001101001000000010101101100110010001010000011001001111001111100122122122222111111222112121112121222112121222112211221121211122121222111111111111111111111111", "positions_angstrom": [[5.901, 5.74, 9.71], [6.033, 1.217, 6.232], [3.886, 8.082, 8.548], [1.507, 4.931, 13.061], [1.349, 2.127, 14.862], [8.759, 6.954, 13.04], [10.435, 0.774, 9.284], [7.136, 6.728, 9.818], [4.447, 2.524, 7.958], [1.002, 2.716, 5.195], [1.379, 3.314, 12.496], [8.37, 6.04, 15.263], [8.086, 0.843, 7.918], [1.669, 7.577, 9.73], [3.244, 1.565, 8.488], [6.092, 9.52, 7.764], [0.25, 5.215, 9.522], [9.304, 9.105, 7.967], [6.905, 5.936, 5.96], [1.547, 9.244, 5.799], [5.449, 5.414, 8.211], [9.769, 4.477, 8.428], [0.288, 3.91, 7.327], [2.596, 6.413, 5.922], [9.976, 4.695, 17.268], [10.462, 9.365, 5.52], [7.172, 8.77, 15.041], [6.982, 0.121, 6.934], [2.857, 4.734, 13.929], [6.347, 4.292, 10.397], [2.14, 1.703, 5.81], [7.424, 1.959, 11.011], [4.88, 7.84, 11.343], [4.805, 9.402, 8.735], [7.857, 9.764, 5.866], [8.852, 3.468, 9.366], [3.639, 8.536, 12.16], [8.753, 5.523, 7.737], [1.642, 5.239, 5.324], [2.133, 2.168, 13.458], [5.622, 3.816, 6.059], [9.032, 7.354, 5.903], [8.516, 5.862, 6.173], [9.653, 6.556, 14.305], [4.952, 2.414, 6.408], [8.221, 0.682, 11.586], [9.152, 8.893, 6.331], [4.192, 6.049, 5.902], [2.104, 0.169, 5.258], [2.278, 7.878, 5.217], [9.487, 4.816, 5.312], [2.709, 1.87, 9.956], [7.545, 0.792, 14.854], [5.515, 5.344, 6.575], [2.284, 7.912, 8.299], [5.347, 9.088, 10.288], [2.138, 6.531, 7.477], [2.01, 1.713, 7.446], [9.147, 10.495, 8.821], [1.399, 8.193, 15.68], [0.653, 6.514, 10.443], [7.791, 3.531, 10.646], [3.814, 0.082, 8.326], [1.738, 9.137, 7.402], [9.927, 7.431, 10.772], [8.392, 10.143, 10.286], [4.637, 6.405, 10.566], [1.088, 8.682, 17.187], [6.785, 10.056, 14.112], [0.465, 4.179, 5.737], [3.65, 2.209, 5.46], [1.834, 0.778, 12.594], [7.217, 10.158, 23.739], [1.969, 3.147, 23.756], [7.406, 8.526, 19.708], [1.969, 10.152, 23.744], [4.412, 6.644, 23.805], [3.541, 6.342, 17.236], [5.841, 3.148, 22.264], [9.656, 3.151, 23.802], [7.216, 3.155, 23.732], [0.596, 10.153, 22.272], [9.658, 6.654, 23.796], [0.685, 6.156, 19.958], [6.097, 7.452, 12.364], [7.553, 5.944, 17.799], [5.372, 0.692, 17.388], [3.345, 10.017, 13.396], [6.31, 4.948, 19.288], [1.969, 6.654, 23.754], [4.412, 3.142, 23.8], [0.598, 3.154, 22.281], [2.288, 4.807, 19.709], [8.397, 10.325, 19.13], [9.982, 4.902, 21.987], [4.649, 9.696, 18.536], [2.005, 8.4, 21.792], [9.197, 7.824, 18.873], [0.627, 10.341, 19.975], [7.418, 10.096, 12.563], [7.253, 8.402, 21.787], [9.554, 5.722, 18.849], [9.98, 8.404, 21.981], [6.345, 6.814, 20.107], [2.008, 4.905, 21.799], [8.511, 8.403, 23.369], [3.261, 1.395, 23.377], [4.592, 2.45, 18.156], [3.411, 2.934, 16.635], [7.255, 4.91, 21.783], [1.731, 1.54, 19.638], [4.412, 10.145, 23.803], [8.348, 4.329, 19.548], [9.658, 10.153, 23.795], [8.508, 1.402, 23.366], [7.252, 1.403, 21.781], [0.826, 1.879, 17.857], [4.118, 5.536, 19.134], [9.98, 1.406, 21.982], [4.725, 1.396, 21.981], [5.203, 6.397, 16.093], [7.774, 2.176, 17.72], [4.73, 4.899, 21.99], [3.261, 8.394, 23.378], [5.998, 3.04, 20.017], [6.924, 7.223, 16.343], [8.508, 4.902, 23.369], [10.237, 9.535, 18.336], [5.842, 10.148, 22.27], [3.218, 3.014, 19.549], [6.567, 8.676, 17.784], [5.186, 10.161, 14.042], [2.005, 1.407, 21.793], [4.729, 8.396, 21.987], [9.553, 10.334, 16.62], [7.218, 6.654, 23.748], [0.724, 3.251, 20.183], [0.599, 6.653, 22.278], [5.847, 6.649, 22.275], [3.264, 4.896, 23.383], [0.919, 3.34, 16.602], [2.096, 9.378, 14.766], [3.694, 8.091, 18.026], [5.773, 3.979, 17.539], [4.399, 3.627, 14.894], [9.601, 2.838, 15.631], [7.114, 5.446, 13.093], [1.438, 5.88, 11.764], [8.022, 8.054, 11.182], [1.996, 4.921, 17.683], [0.235, 5.33, 14.044], [5.867, 9.858, 20.106], [6.444, 4.078, 14.644], [7.481, 0.256, 17.01], [9.598, 1.083, 12.312], [8.417, 4.245, 11.926], [2.362, 6.924, 15.742], [3.716, 1.979, 13.683], [0.854, 1.754, 10.824], [3.362, 0.591, 18.949], [7.907, 3.917, 16.413], [10.462, 7.803, 14.956], [8.177, 2.116, 19.792], [9.837, 0.978, 14.714]]}, "structure_after_r2SCAN": {"cell_angstrom": [10.5, 10.5, 29.0], "elements": "Si O O Si O O O O O O O O O O Si O O O O Si O Si O Si O O O Si O O Si O Si Si O O O O O Si O O Si Si Si Si Si O O O O O O Si Si O O O Si Si Si Si O O O O O O Si Si O O O O Hf O O Hf Hf O O Hf O O O O O Hf Hf O O Hf Hf O O Hf O O O O O Hf O O O Hf Hf Hf O O Hf O O O Hf O O O O O O O O Hf O Hf Hf Hf Hf O O O O O O O O Hf Hf Hf Hf O O O Yb O Gd O Gd O O O O Yb O O O O Yb O Yb O Gd Gd", "tags": "10011111001101001000000010101101100110010001010000011001001111001111100122122122222111111222112121112121222112121222112211221121211122121222111111111111111111111111", "positions_angstrom": [[5.83, 5.8, 9.707], [6.033, 1.217, 6.232], [3.886, 8.082, 8.548], [1.369, 5.1, 13.079], [1.165, 2.332, 14.726], [8.705, 6.911, 12.81], [10.456, 0.824, 9.24], [7.055, 6.792, 9.777], [4.447, 2.524, 7.958], [1.002, 2.716, 5.195], [1.31, 3.526, 12.419], [8.149, 6.294, 15.114], [8.086, 0.843, 7.918], [1.676, 7.572, 9.726], [3.244, 1.565, 8.488], [6.092, 9.52, 7.764], [0.238, 5.188, 9.559], [9.304, 9.105, 7.967], [6.905, 5.936, 5.96], [1.547, 9.244, 5.799], [5.449, 5.414, 8.211], [9.769, 4.477, 8.428], [0.288, 3.91, 7.327], [2.596, 6.413, 5.922], [9.687, 4.963, 17.069], [10.462, 9.365, 5.52], [6.968, 8.997, 14.879], [6.982, 0.121, 6.934], [2.683, 4.907, 13.995], [6.342, 4.402, 10.468], [2.14, 1.703, 5.81], [7.275, 1.991, 10.86], [4.781, 7.906, 11.347], [4.805, 9.402, 8.735], [7.857, 9.764, 5.866], [8.825, 3.456, 9.314], [3.492, 8.617, 12.077], [8.753, 5.523, 7.737], [1.642, 5.239, 5.324], [2.062, 2.383, 13.393], [5.622, 3.816, 6.059], [9.032, 7.354, 5.903], [8.516, 5.862, 6.173], [9.478, 6.693, 14.189], [4.952, 2.414, 6.408], [8.142, 0.774, 11.46], [9.152, 8.893, 6.331], [4.192, 6.049, 5.902], [2.104, 0.169, 5.258], [2.278, 7.878, 5.217], [9.487, 4.816, 5.312], [2.683, 1.914, 9.938], [7.293, 1.031, 14.664], [5.515, 5.344, 6.575], [2.284, 7.912, 8.299], [5.32, 9.122, 10.292], [2.138, 6.531, 7.477], [2.01, 1.713, 7.446], [9.182, 10.517, 8.787], [1.132, 8.437, 15.47], [0.576, 6.575, 10.406], [7.762, 3.535, 10.589], [3.814, 0.082, 8.326], [1.738, 9.137, 7.402], [9.832, 7.517, 10.528], [8.386, 10.211, 10.218], [4.573, 6.445, 10.578], [0.766, 8.842, 16.991], [6.596, 10.26, 13.928], [0.465, 4.179, 5.737], [3.65, 2.209, 5.46], [1.787, 1.011, 12.471], [6.833, 10.436, 23.42], [1.585, 3.425, 23.438], [7.021, 8.758, 19.41], [1.585, 10.429, 23.426], [4.028, 6.922, 23.487], [3.242, 6.594, 16.942], [5.457, 3.425, 21.946], [9.272, 3.429, 23.484], [6.832, 3.432, 23.414], [0.212, 10.43, 21.954], [9.274, 6.932, 23.478], [0.338, 6.444, 19.697], [5.991, 7.545, 12.369], [7.208, 6.182, 17.559], [5.081, 1.0, 17.152], [3.151, 10.156, 13.229], [5.981, 5.193, 18.999], [1.584, 6.932, 23.436], [4.028, 3.42, 23.482], [0.214, 3.431, 21.963], [1.97, 5.103, 19.422], [8.063, 10.508, 18.899], [9.597, 5.18, 21.668], [4.309, 9.985, 18.217], [1.621, 8.677, 21.474], [8.815, 8.027, 18.614], [0.257, 10.643, 19.688], [7.325, 10.224, 12.44], [6.869, 8.679, 21.469], [9.212, 5.957, 18.63], [9.596, 8.681, 21.662], [5.974, 7.051, 19.819], [1.624, 5.182, 21.481], [8.127, 8.68, 23.051], [2.877, 1.672, 23.059], [4.259, 2.698, 18.03], [3.071, 3.253, 16.539], [6.871, 5.187, 21.465], [1.373, 1.829, 19.333], [4.028, 10.422, 23.484], [7.974, 4.556, 19.254], [9.274, 10.43, 23.477], [8.124, 1.68, 23.048], [6.868, 1.68, 21.462], [0.538, 2.212, 17.569], [3.8, 5.769, 18.828], [9.596, 1.683, 21.664], [4.341, 1.673, 21.662], [4.917, 6.525, 15.821], [7.576, 2.366, 17.49], [4.346, 5.176, 21.671], [2.876, 8.672, 23.06], [5.581, 3.321, 19.729], [6.614, 7.415, 16.08], [8.124, 5.18, 23.051], [9.901, 9.701, 18.122], [5.458, 10.426, 21.952], [2.823, 3.299, 19.359], [6.213, 8.913, 17.492], [4.998, 10.324, 13.795], [1.621, 1.685, 21.474], [4.344, 8.674, 21.669], [9.266, 10.535, 16.441], [6.834, 6.931, 23.43], [0.277, 3.498, 19.884], [0.215, 6.93, 21.959], [5.463, 6.926, 21.956], [2.88, 5.173, 23.064], [0.684, 3.668, 16.325], [1.862, 9.646, 14.615], [3.414, 8.353, 17.685], [5.482, 4.142, 17.237], [4.32, 3.89, 14.931], [9.385, 3.128, 15.395], [7.007, 5.44, 12.844], [1.281, 6.082, 11.815], [7.938, 8.16, 11.104], [1.658, 5.268, 17.432], [0.093, 5.454, 14.089], [5.486, 10.103, 19.796], [6.356, 4.22, 14.488], [7.183, 0.463, 16.79], [9.514, 1.231, 12.158], [8.46, 4.15, 11.877], [2.11, 7.181, 15.446], [3.626, 2.238, 13.69], [0.782, 1.977, 10.726], [3.032, 0.882, 18.678], [7.69, 4.124, 16.25], [10.229, 8.039, 14.695], [8.043, 2.338, 19.553], [9.64, 1.223, 14.556]]}, "run_times": ["melt and quench of 2 cells with the learned potential PET-MAD, 64 runs (164 atoms): 2,868 to 4,470 s each on 4 vCPUs (AMD EPYC, Intel Xeon).", "r²SCAN relaxation in VASP, 128 runs (164 atoms): 917 to 5,126 s each on 16 vCPUs (AMD EPYC, Intel Xeon).", "HSE06 single point in VASP, 4 runs (164 atoms): 1,371 to 2,022 s each on 16 vCPUs (AMD EPYC, Intel Xeon)."]}